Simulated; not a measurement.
{"formula": "Rb3BrCl2", "space_group": "Immm", "property": "band gap", "method": {"name": "HSE06, without phonons or spin–orbit coupling, but for the values that name the coupling", "program": "dft"}, "notes": ["The change that spin–orbit coupling makes to the gap is from HSE06 made self-consistent with it."], "values": {"band_gap_eV": 5.84, "gap_type": "direct", "valence_top_at": "Γ", "conduction_bottom_at": "Γ", "least_direct_gap_eV": 5.84, "band_gap_with_spin_orbit_eV": 5.71, "least_direct_gap_with_spin_orbit_eV": 5.71}, "structure": {"cell": {"a": 4.695, "b": 6.66, "c": 14.104}, "sites": [["Rb", "2a", 0, 0, 0], ["Rb", "4i", 0, 0, 0.3257], ["Br", "2d", 0.5, 0, 0.5], ["Cl", "4j", 0.5, 0, 0.165]], "relaxed_in": "r²SCAN+rVV10", "starting_structure": "a calculated one from the Alexandria database"}, "ground_state": {"method": "r²SCAN+rVV10", "program": "dft", "energy_above_hull_meV_per_atom": 9, "band_gap_eV": 5.13, "magnetic_order": "none"}, "notes_on_the_results": {"on_the_method": {"known_error": "In our tests on ten ionic halides to which it gave 4 to 6 eV, HSE06 was 1.1 to 2.6 eV narrower than the measured band gap."}}, "run_times": {"this_property": ["HSE06 single point with band energies (6 atoms, 32 k-points, bands at 4 k-points): 8 s on 16 vCPUs (AMD EPYC).", "r²SCAN+SOC single point with band energies (6 atoms, 24 k-points, with a search for the band edges over many further k-points): 6 s on 16 vCPUs (AMD EPYC).", "HSE06+SOC single point (6 atoms, 32 k-points): 22 s on 16 vCPUs (AMD EPYC).", "r²SCAN single point, 2 runs (6 atoms): 7 s (48 k-points) and 8 s (200 k-points) on 4 vCPUs (AMD EPYC).", "r²SCAN single point with band energies, 2 runs (6 atoms, 48 k-points): 4 s (bands at 4 k-points) and 11 s (bands at 78 k-points) on 4 vCPUs (AMD EPYC).", "Together these used 12 vCPU-minutes."]}}